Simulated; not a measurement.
{"formula": "Pb2SnO4", "space_group": "P4_2/mbc", "property": "Mössbauer parameters", "of": {"nucleus": "119Sn"}, "method": {"name": "r²SCAN", "program": "dft", "known_error": "In our tests its isomer shifts missed 27 measured ones by 0.12 mm/s on average, and its splittings were typically a quarter off, and too large for tin(II)."}, "notes": ["The parameters are for atoms at rest. Velocities are for the γ ray of 23.87 keV. The splitting has the sign of eQVzz, for the excited level's tabulated quadrupole moment Q of −132 mb (Stone, IAEA, INDC(NDS)-0833, 2021).", "The isomer shift is against CaSnO₃ or SnO₂, from the density at the nucleus by a straight line that is fitted to the measured shifts of 27 sites. How well it ranks similar crystals hasn't been tested.", "Spin–orbit coupling is left out, which can move the gradients at and beside Pb and Sn. In our tests it moved some heavy elements' by next to nothing, and Bi's in Bi₂Se₃ by over half.", "The remaining notes are on the crystal's structure and ground state.", "The gap in r²SCAN is typically 20 to 30% too narrow, by our tests.", "With spin–orbit coupling a gap in r²SCAN is usually too narrow, so it needn't be nearer the real one than the gap without."], "caution": "The crystal's structure or ground state is in some doubt; see the notes after the results.", "values": {"sites": {"Sn": {"isomer_shift_mm_per_s": 0.22, "quadrupole_splitting_mm_per_s": -0.6, "Vzz_1e21_V_per_m2": 7.14, "asymmetry": 0.35, "Vzz_axis": "at right angles to c"}}}, "structure": {"cell": {"a": 8.807, "c": 6.347}, "sites": [["Pb", "8h", 0.1431, 0.1617, 0], ["Sn", "4d", 0, 0.5, 0.25], ["O", "8g", 0.335, 0.835, 0.25], ["O", "8h", 0.0962, 0.6231, 0]], "relaxed_in": "r²SCAN", "starting_structure": "a calculated one from the Materials Project"}, "ground_state": {"method": "r²SCAN", "program": "dft", "energy_above_hull_meV_per_atom": 0, "magnetic_order": "none"}, "notes_on_the_results": {"notes": ["By Löwdin's projections, Sn's valence shell holds 0.85 s and 1.49 p electrons, of which the p orbital along the axis of Vzz holds 0.49 electrons, and the two across it 0.50 each on average. These counts move charge from anions to cations, so they compare only between sites with like neighbours, and to about 0.03 electron. In our tests an imbalance of under 0.2 electron followed the gradient poorly. In a few test crystals an s electron was worth about +3.6 mm/s of shift, and a p electron −0.4.", "The remaining notes are on the crystal's structure and ground state.", "The ground state's band edges weren't searched for again with spin–orbit coupling, so its gap with that may be too wide."]}, "run_times": {"this_property": ["r²SCAN single point with electric field gradients (28 atoms, 72 k-points): 24 s on 4 vCPUs (AMD EPYC).", "r²SCAN single point (28 atoms, 72 k-points): 23 s on 4 vCPUs (AMD EPYC).", "Together these used 3.1 vCPU-minutes."]}}